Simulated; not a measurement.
{"formula": "AgSn2(PO4)3", "space_group": "R-3", "property": "spin–orbit splittings at the band edges", "method": {"name": "r²SCAN with spin–orbit coupling", "program": "dft", "known_error": "In our tests on 11 semiconductors with no atom heavier than tellurium, r²SCAN's split-off energies were typically 5% under the measured ones (in Carrier and Wei, arXiv:cond-mat/0403409), while its gaps are usually too narrow, and its spin splittings have had only one test against measurement (Sakano et al., arXiv:1205.3005)."}, "notes": ["The bands, and so the gap, were made self-consistent with spin–orbit coupling, with no atom moved.", "The crystal has an inversion, which with time reversal keeps every level twofold, so no band's spins are split.", "The remaining notes are on the crystal's structure and ground state.", "r²SCAN puts Cu's and Ag's filled d levels too high, so such a compound's gap is typically 0.8 to 1.5 eV too narrow, and can close."], "values": {"r²SCAN_gap_without_the_coupling_eV": 3.15, "r²SCAN_gap_with_the_coupling_eV": 3.06, "valence_top_at": "Γ", "conduction_bottom_at": "Γ", "valence_spin_splitting_meV": 0, "valence_spin_splitting_coefficient_α_eV_Å": 0, "conduction_spin_splitting_meV": 0, "conduction_spin_splitting_coefficient_α_eV_Å": 0}, "structure": {"cell": {"a": 8.503, "c": 22.761}, "sites": [["Ag", "3a", 0, 0, 0], ["Ag", "3b", 0, 0, 0.5], ["Sn", "6c", 0, 0, 0.1458], ["Sn", "6c", 0, 0, 0.351], ["P", "18f", 0.0011, 0.2921, 0.7499], ["O", "18f", 0.0061, 0.803, 0.1927], ["O", "18f", 0.0239, 0.1946, 0.0881], ["O", "18f", 0.0628, 0.2225, 0.6977], ["O", "18f", 0.068, 0.2109, 0.4077]], "relaxed_in": "r²SCAN", "starting_structure": "a guess, made by putting other elements into another crystal's structure, and relaxing or resizing it with learned potentials"}, "ground_state": {"method": "r²SCAN", "program": "dft", "energy_above_hull_meV_per_atom": 0, "magnetic_order": "none"}, "notes_on_the_results": {"notes": ["Without the coupling, neither edge is a threefold level that lies clear of the other bands, so no split-off energy is given."]}, "run_times": {"this_property": ["r²SCAN+SOC single point with band energies (36 atoms, 25 k-points, with a search for the band edges over many further k-points): 26 s on 16 vCPUs (AMD EPYC)."]}}